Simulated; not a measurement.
{"formula": "Cu2CdGeSeS3", "space_group": "Cm", "property": "point defect", "of": {"defect": "S vacancy", "site": ["S", "2a", 0.8914, 0, 0.7488]}, "method": {"name": "HSE06 supercell at one k-point, with the atoms held where r²SCAN left them after a search in PBEsol, and corrected for its size", "program": "VASP 6.6.1, with our DFT code for the band gap and the permittivities, and pydefect 0.10.1 for the correction", "known_error": "Seven anion vacancies' levels were 0.5 eV from measured ones on average."}, "notes": ["VASP then ran HSE06 on one of the defect's structures and on the perfect cell, with the atoms held. Those are the states that were stable in r²SCAN or might become so, and the hybrid hasn't tested any other charge. The valence-band top is the perfect cell's highest level, moved by r²SCAN's step from its k-point to the true top, and the gap of 1.4 eV is HSE06's by our DFT code.", "The remaining notes are on the crystal's structure and ground state.", "r²SCAN puts Cu's and Ag's filled d levels too high, so such a compound's gap is typically 0.6 to 1.1 eV too narrow, and can close."], "caution": "Some of these results are doubtful; see the notes after them.", "values": {"host_band_gap_eV": 1.41, "stable_charges": [0], "further_charges_may_be_stable": true, "transition_levels": []}, "structure": {"cell": {"a": 7.872, "b": 7.862, "c": 6.581, "beta": 126.17}, "sites": [["Cu", "4b", 0, 0.2353, 0], ["Cd", "2a", 0.4909, 0, 0.4775], ["Ge", "2a", 0.9838, 0, 0.4829], ["Se", "2a", 0.3571, 0, 0.762], ["S", "2a", 0.8914, 0, 0.7488], ["S", "4b", 0.3561, 0.2743, 0.2184]], "relaxed_in": "r²SCAN", "starting_structure": "a calculated one from the Open Quantum Materials Database"}, "ground_state": {"method": "r²SCAN", "program": "our DFT code", "energy_above_hull_meV_per_atom": 14, "magnetic_order": "none"}, "notes_on_the_results": {"notes": ["Charges from +2 to 0 were calculated, in a supercell of 48 atoms whose images lie 10.3 Å apart. There, at one mean-value k-point, away from Γ, VASP relaxed seven defect structures with PBEsol, and then, with r²SCAN, the best at each charge that the defect held. A relaxation stops, often at its first step in the second functional, once it is predicted to gain under 4 meV more in the first or 8 meV in the second, and that gain is counted. One that runs out of steps may have up to 50 meV left. The size correction (after Kumagai and Oba) uses a static permittivity of 11.4 to 11.7 by axis. Of two sites it is on the one that is lowest at a charge of +2, by 0.11 eV in PBEsol. Its other charges were started only there, and on another site its levels may differ.", "The defect is neutral at every Fermi level, with no level found in the gap. No positive state was found to be stable in the gap. No negative state was found to be stable in the gap.", "Counting from the valence-band top, the study from r²SCAN's energies, in the same gap, has no level in the gap.", "At a charge of 0, its nearest Ge (at first 2.26 Å away) moves about 0.3 Å inwards, its 2 nearest Cu (at first 2.28 Å away) move about 0.6 Å outwards, and its nearest Cd (at first 2.55 Å away) moves about 0.55 Å inwards.", "No run was made at a negative charge, since the search stops where PBEsol shows no level of the defect's own for more electrons, so such a state isn't ruled out."]}, "run_times": {"this_property": ["Our DFT code, r²SCAN single point (8 atoms, 60 k-points): 10 s on 4 vCPUs (Intel Xeon 6975P-C).", "Our DFT code, HSE06 single point with band energies (8 atoms, 100 k-points, bands at 2 k-points): 41 s on 16 vCPUs (AMD EPYC).", "Our DFT code, r²SCAN single point with band energies (8 atoms, 128 k-points, bands at 4 k-points): 9 s on 4 vCPUs (AMD EPYC).", "Our DFT code, r²SCAN DFPT Γ-point phonons, permittivity and Born charges with their ground state (8 atoms, 245 k-points, further k-points of its own for the field's response): 5.5 min on 4 vCPUs (AMD EPYC 9R45).", "pydefect, finite-size charge corrections, 4 runs: 2 s each on 4 vCPUs (AMD EPYC), summing to 8 s.", "Its runs, timed or not, include those on the perfect crystal, and the semilocal search for the defect's structures."]}}